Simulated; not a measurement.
{"formula": "BaAg2Al5", "space_group": "Immm", "property": "optical response and colour of a metal", "method": {"name": "r²SCAN", "program": "dft", "known_error": "In our tests on 21 metals, its reflectance near 633 nm missed the measured one by 4 percentage points in the median, but by 19 to 28 in copper, TiN and AuAl₂, and in an earlier test by 38 in VN."}, "notes": ["The spectrum is that of independent particles, without local fields or spin–orbit coupling. The free electrons' damping isn't calculated, but taken as 0.1 eV. The transitions between bands are smeared by 0.1 eV, and their lifetimes, which would smooth peaks and dips, are left out.", "A reflectance is a flat surface's at normal incidence, and the colour is that of its mirror reflection in daylight. They and ε are means over polarisations. The film is free-standing and has that mean ε, and the sunlight is AM1.5G. The sphere is far smaller than the wavelength, and a value for a range is a mean over photon energy.", "r²SCAN puts the filled d bands of Ag too high, so any transitions from them begin too low, in a true metal by some tenths of an eV.", "The lowest plasmon is taken as the first energy at which ε₁ rises through zero with an ε₂ under 2, or under 5 if that zero is sharp. The strongest peak of energy loss can lie far higher. Over 8 eV ε₁ often grazes zero, so the plasmon can be many eV wide, and another zero could have counted. Its energy hasn't been tested against measurement."], "values": {"unscreened_plasma_energy_of_free_electrons_eV": 5.01, "least_unscreened_plasma_energy_over_polarisations_eV": 4.19, "polarisation_of_plasmon_and_onset": "along a", "lowest_plasmon_eV": 12.15, "interband_onset_eV": null, "reflectance_percent": {"450 nm": 63, "550 nm": 65, "633 nm": 62, "650 nm": 60}, "permittivity_at_633_nm": {"ε1": 1.9, "ε2": 36}, "interband_ε2": {"0.5 eV": 31, "0.75 eV": 23, "1 eV": 20, "1.25 eV": 29, "1.5 eV": 28, "2 eV": 36, "3 eV": 17, "5 eV": 3.8}, "colour_CIELAB": {"L*": 84, "a*": -2, "b*": 1, "C*": 2}, "sunlight_absorbed_by_an_opaque_piece_percent": 38, "daylight_through_a_10_nm_film_percent": 14, "width_of_hyperbolic_range_eV": 0.0, "absorption_of_a_small_sphere_in_water_um2_per_um3": {"400 to 700 nm": 11, "700 to 1350 nm": 4.7}, "mean_interband_ε2_from_800_to_2500_nm": 26}, "structure": {"cell": {"a": 4.277, "b": 7.499, "c": 10.325}, "sites": [["Ba", "2a", 0, 0, 0], ["Ag", "4j", 0.5, 0, 0.2566], ["Al", "2d", 0.5, 0, 0.5], ["Al", "8l", 0, 0.1827, 0.3566]], "relaxed_in": "r²SCAN", "starting_structure": "a calculated one from the Alexandria database"}, "ground_state": {"method": "r²SCAN", "program": "dft", "energy_above_hull_meV_per_atom": 20, "magnetic_order": "none"}, "notes_on_the_results": {"notes": ["The free electrons' plasma energy is 5.01 eV (6.0 along a, 4.2 along b and 4.7 along c). The plasmon is given for light polarised along a, where the crystal conducts best. That polarisation's ε₁ first rises through zero at 1.33 eV, but with an ε₂ of 15 that is too damped to count as a plasmon. The lowest zero that is sharp, or has little loss, is the plasmon at 12.15 eV.", "Up to 8 eV, the mean ε₂ of the transitions between bands has a local peak of 36 at 2.0 eV. For light polarised along a, the ε₂ of the transitions between bands is already over 1 at 0.3 eV, the lowest energy that is looked at, so no onset is given. A clear window, in which it stays under 1 just above the plasmon, is looked for only where the plasmon lies under 5 eV.", "At 633 nm, by axis, ε is 1.8 + 41i along a, 7.1 + 31i along b and −3.2 + 37i along c. Depending on the polarisation, it reflects 64% along a, 58% along b and 65% along c, a contrast of 7 points.", "The absorption of a small sphere of it in water has no strong, clear peak between 0.5 and 5 eV, but rises to 115 μm² per μm³ by 5 eV. The sphere's plasmon needs ε₁ near −3.5 and a small ε₂.", "From 0.85 eV to 1.33 eV, ε₁ is negative for one polarisation and positive for another, and that is the widest of several such stretches. But to count as hyperbolic it has to be larger in size than ε₂ in both, and no such range is 0.05 eV wide. Within that stretch it comes nearest at 1.08 eV, where ε is −16 + 16i along a, 14 + 23i along b and 20 + 37i along c."]}, "run_times": {"this_property": ["r²SCAN single point with independent-particle optics (8 atoms, 360 k-points, 53 empty bands): 7.0 min on 4 vCPUs (AMD EPYC)."]}}